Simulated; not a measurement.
{"formula": "SrTeSe2", "space_group": "Pm", "property": "orbital make-up of the electronic states", "method": {"name": "r²SCAN+rVV10, with Löwdin's projections of the states", "program": "our DFT code", "known_error": "In our tests on 61 crystals, our DFT code and VASP agreed within 0.05 eV on a centre and 1 point on a share nine times in ten, but another choice of orbitals often changes a share by 10 to 60% of itself, and typically moves a centre by 0.1 eV, or by 0.3 for an early metal's d and 0.7 for a metal's p."}, "notes": ["Our DFT code projects the states on free atoms' orbitals, made orthogonal by Löwdin's method, and our own script averages over energy, so counts and shares are approximate.", "A shell's centre is the mean energy of the middle 80% of its filled states, over all its element's atoms, and its marks are the means around their 10% and 90% points. Its count includes its share of the bonds, so a formally empty shell has one too.", "Energies are from the valence-band top, and states are counted down to −17 eV. A shell may have gaps between its marks, so its centre is a mean and needn't be a level. Weight in a distant band can pull a mark far out, and the centre too.", "The shares of the highest filled and the lowest empty state are means over any states that are degenerate with them. Those within 0.3 eV can differ, since a flatter band nearby can outweigh that state.", "The rest of the states lies in shells that aren't named, such as most elements' outer s, or in no orbital, as between the atoms. Most metals' empty p shells aren't projected on, so their neighbours' counts and shares take in part of that weight.", "The empty d shell of Sr is projected on for the shares, and not for the counts.", "The d shell of Sr is wide enough to take in part of the neighbours' states, so its weight in the filled states can be too high.", "These states are calculated without spin–orbit coupling, which would split Se 4p and Te 5p.", "The remaining notes are on the crystal's structure and ground state.", "Without spin–orbit coupling, a narrow gap in r²SCAN+rVV10 of a compound of Sb, Te, Hg or Tl can be too wide as well as too narrow.", "With spin–orbit coupling a gap in r²SCAN+rVV10 is usually too narrow, so it needn't be nearer the real one than the gap without."], "structure": {"cell": {"a": 4.434, "b": 7.746, "c": 7.077, "beta": 92.34}, "sites": [["Sr", "1a", 0, 0, 0], ["Sr", "1b", 0.0126, 0.5, 0.3013], ["Te", "1a", 0.2559, 0, 0.4734], ["Te", "1b", 0.3258, 0.5, 0.8731], ["Se", "2c", -0.0094, 0.25, 0.6492], ["Se", "2c", 0.5133, 0.2546, 0.1405]], "relaxed_in": "r²SCAN+rVV10", "starting_structure": "a calculated one from the Alexandria database"}, "values": {"filled_shells": {"Te 5s": {"electrons_per_atom": 1.9, "centre_eV": -11.06, "lower_mark_eV": -13.9, "upper_mark_eV": -5.8}, "Te 5p": {"electrons_per_atom": 3.8, "centre_eV": -3.04, "lower_mark_eV": null, "upper_mark_eV": -0.6}, "Se 4p": {"electrons_per_atom": 4.8, "centre_eV": -2.49, "lower_mark_eV": -4.7, "upper_mark_eV": -1.0}}, "shares_within_0.3_eV_of_the_valence_band_top_percent": {"Se 4p": 46, "Te 5p": 41, "Sr 4d": 5, "Te 5s": 4, "the rest": 3}, "shares_within_0.3_eV_of_the_conduction_band_bottom_percent": {"Te 5p": 47, "Se 4p": 36, "Sr 4d": 4, "Te 5s": 4, "the rest": 9}, "shares_of_the_highest_filled_state_percent": {"Te 5p": 44, "Se 4p": 43, "Te 5s": 5, "Sr 4d": 5, "the rest": 3}, "shares_of_the_lowest_empty_state_percent": {"Te 5p": 46, "Se 4p": 34, "Sr 4d": 4, "Te 5s": 4, "the rest": 11}}, "ground_state": {"method": "r²SCAN+rVV10", "program": "our DFT code", "energy_above_hull_meV_per_atom": 56, "magnetic_order": "none"}, "notes_on_the_results": {"notes": ["Part of Te 5p lies far down, among the s bands, which pull its lower mark down to −6.8 eV, so that isn't given as a value."]}, "run_times": {"this_property": ["Our DFT code, r²SCAN+rVV10 single point with density of states, 2 runs (8 atoms, 112 k-points, 728-point k-mesh for the density of states): 46 to 53 s each on 16 vCPUs (AMD EPYC).", "Of these, the runs added for the analysis of the shells (methods run: r²SCAN+rVV10) used 14 vCPU-minutes.", "Of these, the runs added for the analysis of the band edges (methods run: r²SCAN+rVV10) used 12 vCPU-minutes.", "A calculation may also rest on runs that weren't added for it."]}}